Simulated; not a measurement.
{"formula": "ZrV2Ru3", "space_group": "P4/mmm", "property": "orbital make-up of the electronic states", "method": {"name": "r²SCAN, with Löwdin's projections of the states", "program": "our DFT code", "known_error": "In our tests on 61 crystals, our DFT code and VASP agreed within 0.05 eV on a centre and 1 point on a share nine times in ten, but another choice of orbitals often changes a share by 10 to 60% of itself, and typically moves a centre by 0.1 eV, or by 0.3 for an early metal's d and 0.7 for a metal's p."}, "notes": ["Our DFT code projects the states on free atoms' orbitals, made orthogonal by Löwdin's method, and our own script averages over energy, so counts and shares are approximate.", "A shell's centre is the mean energy of the middle 80% of its filled states, over all its element's atoms, and its marks are the means around their 10% and 90% points. Its count includes its share of the bonds, so a formally empty shell has one too.", "Energies are from the Fermi level, and states are counted down to −12 eV, or −17 for Zr 4d and V 3d. A shell may have gaps between its marks, so its centre is a mean and needn't be a level. Weight in a distant band can pull a mark far out, and the centre too.", "Densities of states are of both spins, and are converged to about 5%, except beside narrow peaks and in dips. Those at the Fermi level are averaged over about 0.1 eV, so beside a steep edge they take in its tail.", "The rest of the states lies in shells that aren't named, such as most elements' outer s, or in no orbital, as between the atoms. Most metals' empty p shells aren't projected on, so their neighbours' counts and shares take in part of that weight."], "structure": {"cell": {"a": 2.979, "c": 9.978}, "sites": [["Zr", "1a", 0, 0, 0], ["V", "2g", 0, 0, 0.3434], ["Ru", "1d", 0.5, 0.5, 0.5], ["Ru", "2h", 0.5, 0.5, 0.2085]], "relaxed_in": "r²SCAN", "starting_structure": "a calculated one from the Alexandria database"}, "values": {"filled_shells": {"Zr 4d": {"electrons_per_atom": 3.0, "centre_eV": -2.02, "lower_mark_eV": -4.3, "upper_mark_eV": -0.2}, "V 3d": {"electrons_per_atom": 3.8, "centre_eV": -2.89, "lower_mark_eV": -4.8, "upper_mark_eV": -0.7}, "Ru 4d": {"electrons_per_atom": 7.3, "centre_eV": -3.1, "lower_mark_eV": -4.8, "upper_mark_eV": -1.2}}, "states_at_the_fermi_level_per_eV_per_atom": 0.77, "mean_states_per_eV_per_atom_in_ranges_from_the_fermi_level": {"−1.5 to 0 eV": 0.76, "−0.3 to 0 eV": 0.78, "0 to 0.3 eV": 0.88, "0 to 1.5 eV": 1.41}, "shares_at_the_fermi_level_percent": {"V 3d": 35, "Ru 4d": 29, "Zr 4d": 24, "the rest": 12}, "states_at_the_fermi_level_per_eV_per_atom_of_its_element": {"Zr 4d": 1.09, "V 3d": 0.79, "Ru 4d": 0.45}}, "ground_state": {"method": "r²SCAN", "program": "our DFT code", "energy_above_hull_meV_per_atom": 64, "magnetic_order": "none"}, "notes_on_the_results": {"notes": ["Within 1.5 eV of the Fermi level the density of states, per eV and atom and averaged over about 0.1 eV, is highest (1.92) at +0.90 eV. Within 1.5 eV of the Fermi level it is lowest (0.37) at −0.65 eV."]}, "run_times": {"this_property": ["Our DFT code, r²SCAN single point with density of states (6 atoms, 576 k-points, 3,388-point k-mesh for the density of states): 29 s on 4 vCPUs (AMD EPYC)."]}}